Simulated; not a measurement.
{"formula": "Y3CuSnSe7", "space_group": "P6_3", "property": "effective masses", "method": {"name": "r²SCAN without spin–orbit coupling or phonons, as the bare bands' conductivity masses, averaged over each edge's carriers at 300 K", "program": "The DFT code and BoltzTraP2 26.3.1", "known_error": "In our tests against HSE06 with spin–orbit coupling, r²SCAN's mean masses were 8% off for the electrons of 12 semiconductors and 13% off for the holes of nine, which were mostly too light."}, "notes": ["A carrier's mass is the harmonic mean over directions.", "The distance to the next band is the least at one k-point, among the states within 0.1 eV of the edge.", "Spin–orbit coupling on its heavy atoms can change the masses markedly.", "Coordinates of k are in the reciprocal axes of the conventional cell.", "The remaining notes are on the crystal's structure and ground state.", "r²SCAN puts Cu's and Ag's filled d levels too high, so such a compound's gap is typically 0.6 to 1.1 eV too narrow, and can close."], "values": {"electron_mass_mₑ": 0.55, "electron_masses_by_direction_mₑ": {"in the ab plane": 0.96, "along c": 0.29}, "electron_density_of_states_mass_mₑ": 0.97, "effective_density_of_conduction_states_at_300_K_per_cm3": 2.4e+19, "conduction_bottom_at": "near k = (0, 0, 0.36)", "distance_to_the_next_conduction_band_eV": 0.43, "hole_mass_mₑ": 1.0, "hole_masses_by_direction_mₑ": {"in the ab plane": 0.79, "along c": 2.9}, "hole_density_of_states_mass_mₑ": 1.7, "effective_density_of_valence_states_at_300_K_per_cm3": 5.4e+19, "valence_top_at": "near k = (0, 0, 0.36)", "distance_to_the_next_valence_band_eV": 0.0}, "structure": {"cell": {"a": 10.2, "c": 6.519}, "sites": [["Y", "6c", 0.1545, 0.3584, 0], ["Cu", "2a", 0, 0, 0.3942], ["Sn", "2b", "1/3", "2/3", 0.5707], ["Se", "2b", "1/3", "2/3", 0.1831], ["Se", "6c", 0.0802, 0.5585, 0.7513], ["Se", "6c", 0.1183, 0.2631, 0.4216]], "relaxed_in": "r²SCAN", "starting_structure": "a calculated one from the Materials Project"}, "ground_state": {"method": "r²SCAN", "program": "dft", "energy_above_hull_meV_per_atom": 31, "magnetic_order": "none"}, "run_times": {"this_property": ["r²SCAN single point with band energies, 6 runs (24 atoms, 36 k-points): from 19 s (bands at 16 k-points) to 2.6 min (bands at 320 k-points) on 16 vCPUs (AMD EPYC), summing to 7.8 min.", "r²SCAN single point with band energies (24 atoms, 36 k-points, bands at 1 k-point): 57 s on 4 vCPUs (Intel Xeon).", "BoltzTraP2, band interpolation and Boltzmann transport (24 atoms, 7 bands, 429 irreducible k-points): 16 s on 4 vCPUs (AMD EPYC).", "Together these used 2.2 vCPU-hours."]}}